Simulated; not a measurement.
{"formula": "CrVO3", "space_group": "P1", "property": "Bader charges", "method": {"name": "r²SCAN+U (U = 1 eV on Cr and 1 eV on V), with Bader's analysis of the density", "program": "our DFT code", "known_error": "In our tests on over 100 crystals, our DFT code's and VASP's mean charges of an element differed by 0.01 e in the median, and by about 0.3 e at most, in perchlorates, where our DFT code's match a calculation with all the electrons."}, "notes": ["A Bader charge is not an oxidation state: in a salt it's usually smaller, and in an alloy it also counts how the atoms share the space.", "Our own script averages the atoms' charges, and gives any maximum of the density on a bond between two like atoms of a non-metal or metalloid to those atoms.", "The remaining notes are on the crystal's structure and ground state.", "In our tests on oxides, the gap in r²SCAN with a U missed measured ones by 0.5 eV on average, and was about as often too wide as too narrow.", "r²SCAN+U can choose the wrong magnetic order, or give one to a crystal that really has none."], "structure": {"cell": {"a": 4.986, "b": 5.442, "c": 8.65, "alpha": 105.16, "beta": 90.11, "gamma": 117.6}, "sites": [["Cr", "1a", 0, 0, 0], ["Cr", "1a", 0.0406, 0.0845, 0.3441], ["Cr", "1a", 0.5403, 0.0845, 0.8477], ["Cr", "1a", 0.7475, 0.4951, 0.2466], ["V", "1a", 0.2445, 0.4906, 0.7494], ["V", "1a", 0.2978, 0.5914, 0.0976], ["V", "1a", 0.4963, 0.9924, 0.4993], ["V", "1a", 0.7939, 0.5908, 0.5982], ["O", "1a", 0.0502, 0.793, 0.4468], ["O", "1a", 0.0454, 0.7942, 0.1452], ["O", "1a", 0.0899, 0.7945, 0.7985], ["O", "1a", 0.4517, 0.287, 0.0466], ["O", "1a", 0.4885, 0.2924, 0.7045], ["O", "1a", 0.4937, 0.2909, 0.3939], ["O", "1a", 0.5525, 0.7961, 0.6454], ["O", "1a", 0.5499, 0.7959, 0.9518], ["O", "1a", 0.5915, 0.7857, 0.2958], ["O", "1a", 0.949, 0.2911, 0.5455], ["O", "1a", 0.9893, 0.2897, 0.8954], ["O", "1a", 0.9919, 0.2904, 0.2]], "relaxed_in": "r²SCAN+U (U = 1 eV on Cr and 1 eV on V)", "starting_structure": "a calculated one from the Materials Project"}, "values": {"mean_charges_e": {"Cr": 1.86, "V": 1.95, "O": -1.27}, "mean_basin_volumes_Å3": {"Cr": 7.7, "V": 7.8, "O": 11.4}}, "ground_state": {"method": "r²SCAN+U", "program": "our DFT code", "energy_above_hull_meV_per_atom": 7, "magnetic_order": "antiferromagnetic"}, "run_times": {"this_property": ["Our DFT code, r²SCAN+U single point with Bader charges (40 atoms, 128 k-points, spin-polarised): 5.9 min on 16 vCPUs (AMD EPYC)."]}}